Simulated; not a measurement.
{"subject": "A step of wet etching: the Si–H bond of SiH(GeH₃)(OH)–H, attacked in water by OH⁻, with 3 further water molecules", "context": "The cluster is a free molecule that stands for one site of SiGe, with no lattice to hold it. The etchant is met in TMAH, KOH and ammonia baths. Clusters and etchants are crossed systematically, so this needn't be a workable etch, and one step's rate isn't a film's etch rate.", "cluster_smiles": "O[SiH:1]([GeH3])[H:2]", "etchant_smiles": "[OH-:3]", "numbered_atoms": "1 is the centre, 2 leaves it, and 3 or an atom like it attacks. Protons on N, O, S and halogens are free to move, so the names are of the starting forms.", "total_charge": -1, "method": {"search": "A learned potential (OrbMol-v2), with a correction for the solvent that we fitted to DFT, searched at random for the complexes, intermediates and saddles, with protons passing directly or by way of the other molecules. It kept only paths on which the named etchant breaks the named bond, though a water may bind the centre too, and which leave the cluster's other bonds whole. So an attack by another of the molecules, on another bond or on a capping group may be faster. Most of that search ran on a quicker network that we taught to copy the potential, which then refined the lowest. All structures are closed shells, so no path by way of radicals, or of the solid's own electrons and holes, was searched.", "structures_and_vibrations": "B3LYP-D4 in PySCF, in a C-PCM continuum of water with SMD's radii (but at least 2 Å for metals), then converged the lowest candidates, followed each saddle downhill to both its ends by relaxations in short steps, and gave the vibrations, by differences of its forces. Its basis is def2-SVP on H to F, and def2-TZVP on heavier atoms without the main groups' f functions, with diffuse functions on N, chalcogens and halogens. Every structure, vibration and energy here is from DFT or beyond. ", "energies": "Final energies are single points by PySCF, in the def2-TZVPD basis with density fitting, in SMD's continuum of water at 25 °C, with SMD18's radii for Br and I and at least 2 Å for each metal. Elements past Kr have def2's scalar-relativistic core potentials, and there is no other relativity, no spin–orbit coupling and no counterpoise correction. The second continuum is C-PCM, with 1.2 times the van der Waals radii (1.32 Å for H, and at least 2.4 Å for metals) and no surface tensions. The values in a vacuum are on the same structures. There most ions with two or more negative charges don't bind their last electrons, which only the basis holds in. CCSD(T) is a composite estimate of its basis limit in a vacuum, with ωB97M-V's solvation energy added: Hartree–Fock in quadruple zeta, MP2's correlation extrapolated from triple and quadruple zeta (both by PySCF), and Psi4's DLPNO-CCSD(T) less its local MP2 in triple zeta, with its normal cut-offs, but for a tight one on pairs and looser ones on triples. The bases are jun-cc-pV(n+d)Z for H, B to F and Al to Cl, cc-pwCVnZ for the d block, and aug-cc-pwCVnZ less its highest diffuse shell for the heavier p block, with core potentials from Cu on. The d block's outer cores and the heavier p block's d shells are correlated, and other cores are frozen. On 14 small reactions of ours, the local approximation was 0.014 eV (0.6% of their mean size) from canonical CCSD(T) on average, and at most 0.04 eV (3%), and bound every complex a little too weakly.", "charges_and_bond_orders": "Charges, Wiberg's bond orders (both in intrinsic atomic orbitals) and frontier levels are ωB97M-V's in SMD. Atoms are numbered by their lines in that point's own structure, and angles are in degrees.", "free_energies": "A free energy adds to each method's energy the zero-point and thermal terms of a rigid rotor and harmonic oscillator, with Grimme's free-rotor entropy for soft modes, at 1 mol/L. Each state is the lowest arrangement that was found for it, with no symmetry number or entropy of conformers, so values are for one bond. Changes of conformer and of hydrogen bonds, the moves of protons away from an intermediate's centre or within the reactants' and products' complexes, and a metal's uptake of water are all taken to be fast.", "barriers_and_rates": "The barrier is the largest rise in free energy along the path, from the separate reactants, their complex, or any intermediate that is reached before that rise's top. B3LYP-D4, with estimated thermal terms, judges which minima off the path are so reached. But where such a minimum seemed deep enough to raise the barrier, and its way in lay within about 30 kJ/mol of that top, ωB97M-V at 25 °C settles it for all methods. Every method's barrier is along the path that is lowest by ωB97M-V, which needn't be its own lowest. Rates are Eyring's, with no tunnelling or recrossing. The continuum is that of pure water at 25 °C at every temperature, which is a rough stand-in for a hot or concentrated bath, and its own entropy is counted in the energy. Bringing molecules together costs a gas's entropy here, so a barrier from the separate reactants probably grows too fast with temperature, by roughly 15 kJ/mol in 100 K, and these rates give no reliable activation energy."}, "known_errors": "These calculations missed their check against measurements, in every method. On 31 measured rates of molecules in water, ωB97M-V's barriers are 13 kJ/mol (17%) off on average, which is over a hundredfold in rate. It orders 49 of 53 clearly different pairs of molecules' rates rightly, but its differences are about as far off as the measured ones are large. Against 19 etch rates of Si, Ge and their compounds, each taken as one site's barrier, it's 27 kJ/mol (30%) off, and orders only 16 of 21 clear pairs rightly, so it doesn't predict selectivities. Its 22 activation energies are 30 kJ/mol (51%) too low on average. No molecule tested an oxidation, fluoride's attack on Si, or any bond of Si or Ge but Si–O, and nothing tested HfO₂, ZrO₂, a low-k film or any III–V compound but AlN. For Si–Si and Si–H bonds, ωB97M-V's barriers are 4 kJ/mol (5%) off on average against five etch rates of silicon, in baths with no oxidant. Water's own path also runs in such a bath, so a barrier above water's doesn't mean that this etchant slows the step. In our own tests, three new searches in place of the one, with an earlier and less thorough way of following them up, moved 102 barriers by 4 kJ/mol (6%) on average, 13 of them by over 10, and by at most 26. Converging and vibrating the structures again in a triple-zeta basis on every atom moved 21 smaller cases' barriers by 1.2 kJ/mol (1.4%) on average, and by at most 4. The forces leave out the grid's response. Adding it, on a finer grid, moved 34 structures' free energies by 0.3 kJ/mol on average (0.4% of a typical barrier), and by at most 3.", "separate_reactants": {"about": "The zero of every level is the cluster alone at 1 mol/L, and the etchant together with its waters at 1 mol/L, each in the continuum.", "cluster": {"centre": "Si2", "centre's_charge": 0.92, "centre's_neighbours": [{"atoms": "Si2–H5", "group": "H, which leaves", "length_ang": 1.482, "bond_order": 0.93, "charge": -0.16}, {"atoms": "Si2–O1", "group": "OH", "length_ang": 1.669, "bond_order": 0.75, "charge": -0.91, "hydrogen_bonds_accepted": 0, "angle_from_the_leaving_atom": 105}, {"atoms": "Si2–Ge3", "group": "GeH₃", "length_ang": 2.392, "bond_order": 0.96, "charge": 0.18, "angle_from_the_leaving_atom": 111}, {"atoms": "Si2–H6", "group": "H", "length_ang": 1.488, "bond_order": 0.9, "charge": -0.18, "angle_from_the_leaving_atom": 109}], "highest_filled_eV": -9.682, "lowest_empty_eV": 0.951}, "etchant_with_its_waters": {"molecules": "OH⁻ + 3 H₂O", "highest_filled_eV": -9.85}}, "mechanism": "associative: the centre takes a new group, and the bond breaks afterwards", "lowest_path_found": [{"point": "the reactants' complex", "molecules": "GeSiH₅O⁻ + 4 H₂O", "free_energy_at_25_C_kJ_per_mol": {"ωB97M-V": -13.8, "PBE0-D3(BJ)": -15.6, "r²SCAN-D4": -18.6, "LC-ωPBE-D3(BJ)": -9.8, "CCSD(T)": -17.6, "ωB97M-V in C-PCM": -17.5}, "energy_without_thermal_terms_by_ωB97M-V_kJ_per_mol": -74.1, "centre": "Si2", "centre's_charge": 0.92, "centre's_neighbours": [{"atoms": "Si2–H4", "group": "H, which leaves", "length_ang": 1.498, "bond_order": 0.88, "charge": -0.2}, {"atoms": "Si2–O1", "group": "O", "length_ang": 1.614, "bond_order": 0.9, "charge": -1.03, "hydrogen_bonds_accepted": 3, "angle_from_the_leaving_atom": 113}, {"atoms": "Si2–Ge3", "group": "GeH₃", "length_ang": 2.403, "bond_order": 0.92, "charge": 0.13, "angle_from_the_leaving_atom": 107}, {"atoms": "Si2–H10", "group": "H", "length_ang": 1.498, "bond_order": 0.88, "charge": -0.2, "angle_from_the_leaving_atom": 106}]}, {"point": "saddle 1", "what": "Between the two ends of its descents, Si2–O5 forms.", "unstable_mode_per_cm": "56i", "that_mode_mostly_changes": ["Si2–O5"], "free_energy_at_25_C_kJ_per_mol": {"ωB97M-V": 42.2, "PBE0-D3(BJ)": 44.2, "r²SCAN-D4": 35.9, "LC-ωPBE-D3(BJ)": 49.3, "CCSD(T)": 48.6, "ωB97M-V in C-PCM": 34.3}, "energy_without_thermal_terms_by_ωB97M-V_kJ_per_mol": -28.1, "centre": "Si2", "centre's_charge": 0.92, "centre's_neighbours": [{"atoms": "Si2–H4", "group": "H, which leaves", "length_ang": 1.501, "bond_order": 0.87, "charge": -0.21}, {"atoms": "Si2–O1", "group": "OH", "length_ang": 1.659, "bond_order": 0.77, "charge": -0.93, "hydrogen_bonds_accepted": 0, "angle_from_the_leaving_atom": 100}, {"atoms": "Si2–Ge3", "group": "GeH₃", "length_ang": 2.387, "bond_order": 0.94, "charge": 0.17, "angle_from_the_leaving_atom": 105}, {"atoms": "Si2–O5", "group": "OH", "length_ang": 2.696, "bond_order": 0.1, "charge": -0.92, "hydrogen_bonds_accepted": 2, "angle_from_the_leaving_atom": 178}, {"atoms": "Si2–H10", "group": "H", "length_ang": 1.484, "bond_order": 0.89, "charge": -0.19, "angle_from_the_leaving_atom": 104}]}, {"point": "intermediate 1", "what": "an adduct", "molecules": "GeSiH₇O₂⁻ + 3 H₂O", "free_energy_at_25_C_kJ_per_mol": {"ωB97M-V": 1.7, "PBE0-D3(BJ)": 7.4, "r²SCAN-D4": 2.2, "LC-ωPBE-D3(BJ)": 17.2, "CCSD(T)": 0.3, "ωB97M-V in C-PCM": -4.0}, "energy_without_thermal_terms_by_ωB97M-V_kJ_per_mol": -64.2, "centre": "Si2", "centre's_charge": 1.12, "centre's_neighbours": [{"atoms": "Si2–H4", "group": "H, which leaves", "length_ang": 1.491, "bond_order": 0.85, "charge": -0.22}, {"atoms": "Si2–O1", "group": "OH", "length_ang": 1.699, "bond_order": 0.67, "charge": -0.87, "hydrogen_bonds_accepted": 1, "angle_from_the_leaving_atom": 122}, {"atoms": "Si2–Ge3", "group": "GeH₃", "length_ang": 2.653, "bond_order": 0.64, "charge": -0.1, "angle_from_the_leaving_atom": 85}, {"atoms": "Si2–O8", "group": "OH", "length_ang": 1.776, "bond_order": 0.5, "charge": -0.88, "hydrogen_bonds_accepted": 2, "angle_from_the_leaving_atom": 95}, {"atoms": "Si2–H10", "group": "H", "length_ang": 1.49, "bond_order": 0.85, "charge": -0.22, "angle_from_the_leaving_atom": 116}], "imaginary_modes_counted_as_real_per_cm": ["52i"]}, {"point": "saddle 2", "what": "Between the two ends of its descents, Si2–H4 breaks.", "unstable_mode_per_cm": "221i", "that_mode_mostly_changes": ["Si2–H4"], "free_energy_at_25_C_kJ_per_mol": {"ωB97M-V": 41.3, "PBE0-D3(BJ)": 38.1, "r²SCAN-D4": 31.0, "LC-ωPBE-D3(BJ)": 49.3, "CCSD(T)": 50.8, "ωB97M-V in C-PCM": 34.5}, "energy_without_thermal_terms_by_ωB97M-V_kJ_per_mol": -21.0, "centre": "Si2", "centre's_charge": 1.2, "centre's_neighbours": [{"atoms": "Si2–H4", "group": "H, which leaves", "length_ang": 2.265, "bond_order": 0.18, "charge": -0.44}, {"atoms": "Si2–O1", "group": "OH", "length_ang": 1.659, "bond_order": 0.75, "charge": -0.93, "hydrogen_bonds_accepted": 0, "angle_from_the_leaving_atom": 84}, {"atoms": "Si2–Ge3", "group": "GeH₃", "length_ang": 2.387, "bond_order": 0.9, "charge": 0.12, "angle_from_the_leaving_atom": 72}, {"atoms": "Si2–O5", "group": "OH", "length_ang": 1.666, "bond_order": 0.74, "charge": -0.93, "hydrogen_bonds_accepted": 0, "angle_from_the_leaving_atom": 83}, {"atoms": "Si2–H10", "group": "H", "length_ang": 1.5, "bond_order": 0.81, "charge": -0.24, "angle_from_the_leaving_atom": 177}]}, {"point": "intermediate 2", "what": "an intermediate with the bond broken and a new group on the centre", "molecules": "GeSiH₆O₂ + H⁻ + 3 H₂O", "free_energy_at_25_C_kJ_per_mol": {"ωB97M-V": 15.4, "PBE0-D3(BJ)": 10.7, "r²SCAN-D4": 4.4, "LC-ωPBE-D3(BJ)": 21.8, "CCSD(T)": 23.7, "ωB97M-V in C-PCM": 12.1}, "energy_without_thermal_terms_by_ωB97M-V_kJ_per_mol": -42.1, "centre": "Si2", "centre's_charge": 1.26, "centre's_neighbours": [{"atoms": "Si2–H4", "group": "H, which leaves", "length_ang": 3.509, "bond_order": 0, "charge": -0.51}, {"atoms": "Si2–O1", "group": "OH", "length_ang": 1.653, "bond_order": 0.76, "charge": -0.94, "hydrogen_bonds_accepted": 0, "angle_from_the_leaving_atom": 102}, {"atoms": "Si2–Ge3", "group": "GeH₃", "length_ang": 2.399, "bond_order": 0.9, "charge": 0.11, "angle_from_the_leaving_atom": 85}, {"atoms": "Si2–O5", "group": "OH", "length_ang": 1.639, "bond_order": 0.8, "charge": -0.96, "hydrogen_bonds_accepted": 0, "angle_from_the_leaving_atom": 36}, {"atoms": "Si2–H10", "group": "H", "length_ang": 1.483, "bond_order": 0.89, "charge": -0.19, "angle_from_the_leaving_atom": 141}]}, {"point": "saddle 3", "what": "Between the two ends of its descents, H9 moves from O1 to H4.", "unstable_mode_per_cm": "1180i", "that_mode_mostly_changes": ["H4–H9", "O1–H9"], "free_energy_at_25_C_kJ_per_mol": {"ωB97M-V": 20.7, "PBE0-D3(BJ)": 14.8, "r²SCAN-D4": 3.5, "LC-ωPBE-D3(BJ)": 29.4, "CCSD(T)": 28.1, "ωB97M-V in C-PCM": 16.6}, "energy_without_thermal_terms_by_ωB97M-V_kJ_per_mol": -37.6, "centre": "Si2", "centre's_charge": 1.27, "centre's_neighbours": [{"atoms": "Si2–H4", "group": "H, which leaves", "length_ang": 3.454, "bond_order": 0, "charge": -0.43}, {"atoms": "Si2–O1", "group": "OH", "length_ang": 1.619, "bond_order": 0.87, "charge": -1.01, "hydrogen_bonds_accepted": 0, "angle_from_the_leaving_atom": 32}, {"atoms": "Si2–Ge3", "group": "GeH₃", "length_ang": 2.407, "bond_order": 0.87, "charge": 0.1, "angle_from_the_leaving_atom": 95}, {"atoms": "Si2–O5", "group": "OH", "length_ang": 1.657, "bond_order": 0.74, "charge": -0.95, "hydrogen_bonds_accepted": 0, "angle_from_the_leaving_atom": 97}, {"atoms": "Si2–H10", "group": "H", "length_ang": 1.489, "bond_order": 0.87, "charge": -0.2, "angle_from_the_leaving_atom": 142}], "other_changing_bonds": [{"atoms": "O1–H9", "length_ang": 1.172, "bond_order": 0.46}, {"atoms": "H4–H9", "length_ang": 1.079, "bond_order": 0.42}]}, {"point": "the products' complex", "molecules": "GeSiH₅O₂⁻ + H₂ + 3 H₂O", "free_energy_at_25_C_kJ_per_mol": {"ωB97M-V": -87.6, "PBE0-D3(BJ)": -79.8, "r²SCAN-D4": -93.0, "LC-ωPBE-D3(BJ)": -79.1, "CCSD(T)": -88.8, "ωB97M-V in C-PCM": -91.5}, "energy_without_thermal_terms_by_ωB97M-V_kJ_per_mol": -133.0, "centre": "Si2", "centre's_charge": 1.27, "centre's_neighbours": [{"atoms": "Si2–H4", "group": "H₂, which leaves", "length_ang": 4.973, "bond_order": 0, "charge": 0.0}, {"atoms": "Si2–O1", "group": "O", "length_ang": 1.599, "bond_order": 0.95, "charge": -1.09, "hydrogen_bonds_accepted": 2}, {"atoms": "Si2–Ge3", "group": "GeH₃", "length_ang": 2.412, "bond_order": 0.85, "charge": 0.06}, {"atoms": "Si2–O5", "group": "OH", "length_ang": 1.67, "bond_order": 0.73, "charge": -0.94, "hydrogen_bonds_accepted": 0}, {"atoms": "Si2–H10", "group": "H", "length_ang": 1.494, "bond_order": 0.85, "charge": -0.22}], "imaginary_modes_counted_as_real_per_cm": ["20i"]}], "barrier": {"at_25_C_kJ_per_mol": {"ωB97M-V": 56.0, "PBE0-D3(BJ)": 59.8, "r²SCAN-D4": 54.4, "LC-ωPBE-D3(BJ)": 59.1, "CCSD(T)": 68.3, "ωB97M-V in C-PCM": 52.0}, "range_over_the_methods_kJ_per_mol": 16.3, "that_range_as_percent_of_ωB97M-V's_barrier": 29, "by_ωB97M-V_it_runs": "from the reactants' complex to saddle 1", "its_parts_by_ωB97M-V_kJ_per_mol": {"energy_in_a_vacuum": 33.5, "the_continuum": 12.5, "zero_point_energy": -0.4, "thermal_enthalpy": -6.4, "minus_T_times_entropy": 16.8}, "the_same_rise_by_the_structures'_B3LYP-D4_kJ_per_mol": 65.5}, "rates": [{"celsius": 25, "barrier_by_ωB97M-V_kJ_per_mol": 56.0, "log10_of_the_rate_per_second_with_1_mol_per_L_of_etchant": {"ωB97M-V": 3.0, "PBE0-D3(BJ)": 2.3, "r²SCAN-D4": 3.3, "LC-ωPBE-D3(BJ)": 2.4, "CCSD(T)": 0.8, "ωB97M-V in C-PCM": 3.7}, "log10_of_the_dilute_rate_constant_from_the_separate_reactants_by_ωB97M-V_L_per_mol_s": 5.4}, {"celsius": 80, "barrier_by_ωB97M-V_kJ_per_mol": 58.3, "log10_of_the_rate_per_second_with_1_mol_per_L_of_etchant": {"ωB97M-V": 4.3, "PBE0-D3(BJ)": 3.7, "r²SCAN-D4": 4.5, "LC-ωPBE-D3(BJ)": 3.8, "CCSD(T)": 2.5, "ωB97M-V in C-PCM": 4.9}}], "another_path": {"mechanism": "associative: the centre takes a new group, and the bond breaks afterwards", "points": ["the reactants' complex", "saddle 1", "intermediate 1", {"point": "saddle 4", "what": "Between the two ends of its descents, Si2–H4 breaks, H14 moves from O5 to O8 and H19 moves from O8 to H4.", "unstable_mode_per_cm": "1115i", "that_mode_mostly_changes": ["H4–H19", "O8–H19"], "free_energy_at_25_C_kJ_per_mol": {"ωB97M-V": 44.9, "PBE0-D3(BJ)": 42.6, "r²SCAN-D4": 32.2, "LC-ωPBE-D3(BJ)": 51.9, "CCSD(T)": 54.8, "ωB97M-V in C-PCM": 36.5}, "energy_without_thermal_terms_by_ωB97M-V_kJ_per_mol": -10.8, "centre": "Si2", "centre's_charge": 1.19, "centre's_neighbours": [{"atoms": "Si2–H4", "group": "H, which leaves", "length_ang": 2.206, "bond_order": 0.21, "charge": -0.4}, {"atoms": "Si2–O1", "group": "OH", "length_ang": 1.697, "bond_order": 0.66, "charge": -0.94, "hydrogen_bonds_accepted": 0, "angle_from_the_leaving_atom": 175}, {"atoms": "Si2–Ge3", "group": "GeH₃", "length_ang": 2.386, "bond_order": 0.91, "charge": 0.13, "angle_from_the_leaving_atom": 75}, {"atoms": "Si2–O5", "group": "OH", "length_ang": 1.672, "bond_order": 0.71, "charge": -0.91, "hydrogen_bonds_accepted": 1, "angle_from_the_leaving_atom": 84}, {"atoms": "Si2–H10", "group": "H", "length_ang": 1.479, "bond_order": 0.87, "charge": -0.19, "angle_from_the_leaving_atom": 77}], "other_changing_bonds": [{"atoms": "H4–H19", "length_ang": 1.083, "bond_order": 0.41}, {"atoms": "O8–H19", "length_ang": 1.168, "bond_order": 0.47}]}, "the products' complex"], "barrier_at_25_C_kJ_per_mol": {"ωB97M-V": 58.7, "PBE0-D3(BJ)": 59.8, "r²SCAN-D4": 54.4, "LC-ωPBE-D3(BJ)": 61.8, "CCSD(T)": 72.3, "ωB97M-V in C-PCM": 54.0}}, "net_reaction": {"about": "That bond's reaction with the neutral reagent, between separate molecules in the continuum with no explicit water, each at 1 mol/L but for water, which is pure. Against eight measured equilibria, ωB97M-V's net reactions are 28 kJ/mol (109%) too favourable for the four in which HF replaces a borate's OH, and 6 (47%) off on average for the rest.", "smiles": "O + O[SiH2][GeH3] >> O[SiH](O)[GeH3] + [H][H]", "free_energy_at_25_C_kJ_per_mol": {"ωB97M-V": -80.2, "PBE0-D3(BJ)": -72.7, "r²SCAN-D4": -85.0, "LC-ωPBE-D3(BJ)": -76.0, "CCSD(T)": -78.9, "ωB97M-V in C-PCM": -87.4}, "energy_without_thermal_terms_by_ωB97M-V_kJ_per_mol": -68.7}, "starts_in_the_search": 8312, "series": ["Si(GeH₃)–H, with H or OH on the centre, in which what changes is the number of OH groups on the centre", "SiH(GeH₃)(OH)–H with each etchant"], "structures_ang": {"the separate cluster": ["O 0.333 -1.542 1.382", "Si -0.451 -0.952 0.032", "Ge 0.114 1.328 -0.421", "H 1.301 -1.498 1.406", "H -1.893 -1.094 0.346", "H -0.136 -1.789 -1.157", "H 1.632 1.480 -0.653", "H -0.284 2.247 0.753", "H -0.616 1.819 -1.689"], "the reactants' complex": ["O -0.124 0.457 -0.572", "Si 0.407 1.816 0.118", "Ge 1.866 1.362 1.973", "H -0.705 2.671 0.642", "O 0.456 -1.856 0.568", "O -2.239 -2.595 0.230", "O -2.680 -0.058 -0.902", "O 0.791 -0.336 -2.933", "H -2.835 -0.081 -1.858", "H 1.173 2.688 -0.829", "H 3.164 0.638 1.538", "H 1.197 0.448 3.030", "H 2.308 2.647 2.718", "H 0.686 -1.659 1.489", "H 0.265 -0.959 0.155", "H -1.283 -2.450 0.412", "H -1.707 0.183 -0.800", "H -2.507 -1.748 -0.193", "H 0.464 -0.032 -2.036", "H 1.303 -1.136 -2.748"], "saddle 1": ["O 0.576 1.097 -1.495", "Si 1.677 0.985 -0.259", "Ge 0.896 1.615 1.908", "H 2.629 2.071 -0.668", "O 0.053 -1.027 0.505", "O -0.106 -2.512 -1.552", "O -1.784 -0.327 -1.990", "O -2.373 -0.311 0.731", "H -0.232 0.535 -1.529", "H 2.512 -0.241 -0.253", "H -0.624 1.897 1.904", "H 1.570 2.917 2.424", "H 1.161 0.539 2.985", "H 0.493 -1.408 1.277", "H 0.710 -2.403 -2.062", "H 0.032 -1.954 -0.688", "H -1.286 -1.178 -1.990", "H -2.157 -0.280 -1.078", "H -2.369 0.587 1.093", "H -1.377 -0.603 0.734"], "saddle 2": ["O -1.558 0.779 -1.225", "Si -0.822 1.627 -0.005", "Ge 1.549 1.870 -0.152", "H 0.112 -0.374 0.495", "O -1.456 1.471 1.528", "O 1.242 -2.128 -0.715", "O -0.389 -0.839 2.792", "O -1.045 -1.779 -2.190", "H -1.310 -0.154 -1.424", "H -1.377 2.985 -0.319", "H 2.048 3.300 -0.534", "H 2.150 0.917 -1.215", "H 2.236 1.526 1.191", "H -1.176 0.692 2.055", "H 0.826 -1.388 -0.149", "H 1.995 -1.701 -1.153", "H -0.105 -0.783 1.814", "H -1.027 -1.569 2.820", "H -0.200 -2.024 -1.738", "H -1.692 -2.427 -1.874"], "saddle 3": ["O 1.675 0.786 0.427", "Si 1.601 0.011 -0.993", "Ge 0.228 1.185 -2.583", "H -0.071 1.209 1.781", "O 1.097 -1.564 -0.884", "O -0.018 -1.085 2.966", "O -2.171 0.579 0.470", "O -1.141 -2.007 0.575", "H 0.744 1.002 1.106", "H 2.967 -0.089 -1.578", "H -1.278 1.242 -2.221", "H 0.675 2.657 -2.759", "H 0.295 0.543 -3.992", "H 0.252 -1.750 -0.391", "H -0.002 -0.177 2.562", "H 0.918 -1.320 3.068", "H -1.369 0.883 0.976", "H -2.033 0.926 -0.426", "H -0.740 -1.867 1.463", "H -1.630 -1.162 0.436"], "the products' complex": ["O -0.528 -1.072 1.330", "Si -1.652 -0.051 0.827", "Ge -1.380 0.370 -1.533", "H 2.561 -0.608 -1.757", "O -1.631 1.435 1.589", "O 1.870 -0.007 1.356", "O 0.126 -3.038 -0.342", "O 0.886 2.532 1.284", "H -0.131 -2.302 0.289", "H -3.047 -0.526 1.075", "H -0.112 1.212 -1.831", "H -1.224 -0.925 -2.375", "H -2.558 1.148 -2.178", "H -0.775 1.925 1.504", "H 0.963 -0.456 1.344", "H 2.279 -0.255 0.513", "H 2.155 -1.214 -1.538", "H -0.132 -2.701 -1.212", "H 0.983 2.879 0.384", "H 1.347 1.652 1.270"], "saddle 4": ["O 3.069 -0.581 0.318", "Si 1.618 -0.673 -0.557", "Ge 1.030 1.587 -1.047", "H -0.150 -0.808 -1.869", "O 0.641 -1.437 0.564", "O -0.211 0.357 2.614", "O -2.576 0.746 1.125", "O -1.840 -1.285 -0.474", "H 3.061 -0.037 1.120", "H 2.105 -1.510 -1.675", "H -0.425 1.917 -0.644", "H 1.930 2.649 -0.352", "H 1.145 1.849 -2.568", "H -0.305 -1.554 0.298", "H 0.199 -0.298 2.013", "H -1.059 0.566 2.160", "H -2.447 1.548 0.597", "H -2.383 -0.001 0.495", "H -1.026 -1.036 -1.273", "H -2.377 -2.001 -0.847"]}, "run_times": ["search by a learned potential (OrbMol-v2) plus a model of solvation, 2 runs (11 to 20 atoms): 298 to 1,605 s each on 16 vCPUs (AMD EPYC).", "convergence of saddles, with the descents to their ends, by B3LYP-D4 in C-PCM water, in PySCF, 4 runs (20 atoms): 277 to 621 s each on 8 vCPUs (AMD EPYC).", "relaxation of the lowest candidates by B3LYP-D4 in C-PCM water, in PySCF, 5 runs (20 atoms): 39 to 270 s each on 8 vCPUs (AMD EPYC, Intel Xeon).", "vibrations by B3LYP-D4 in C-PCM water, in PySCF, 8 runs (20 atoms): 278 to 430 s each on 16 vCPUs (AMD EPYC, Intel Xeon).", "search by a learned potential (OrbMol-v2) plus a model of solvation, 4 runs (2 to 10 atoms): 10 to 215 s each on 4 vCPUs (AMD EPYC).", "relaxation of the lowest candidates by B3LYP-D4 in C-PCM water, in PySCF, 5 runs (2 to 11 atoms): 12 to 108 s each on 4 vCPUs (AMD EPYC).", "vibrations by B3LYP-D4 in C-PCM water, in PySCF, 5 runs (2 to 11 atoms): 4 to 129 s each on 4 vCPUs (AMD EPYC).", "def2-TZVPD single points in PySCF, in four functionals in SMD water, and in ωB97M-V also in C-PCM and a vacuum, 13 runs (2 to 20 atoms): 5 to 405 s each on 4 vCPUs (AMD EPYC, Intel Xeon)."]}